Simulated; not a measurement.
{"formula": "Ba3Sr2", "space_group": "P2_1/m", "property": "Bader charges", "method": {"name": "r²SCAN, with Bader's analysis of the density", "program": "our DFT code", "known_error": "In our tests on over 100 crystals, our DFT code's and VASP's mean charges of an element differed by 0.01 e in the median, and by about 0.3 e at most, in perchlorates, where our DFT code's match a calculation with all the electrons."}, "notes": ["Sites are numbered by element in the order of the structure's list, and are given only where an element's atoms differ by 0.05 e or more.", "A Bader charge is not an oxidation state: in a salt it's usually smaller, and in an alloy it also counts how the atoms share the space.", "Our own script averages the atoms' charges, and gives any maximum of the density on a bond between two like atoms of a non-metal or metalloid to those atoms.", "Electrons between the atoms, as in an electride, count as an atom's unless the density has a maximum there."], "caution": "The crystal's structure or ground state is in some doubt; see the notes after the results.", "structure": {"cell": {"a": 10.887, "b": 4.326, "c": 14.39, "beta": 110.93}, "sites": [["Ba", "2e", 0.0253, 0.25, 0.2603], ["Ba", "2e", 0.196, 0.25, 0.0352], ["Ba", "2e", 0.5778, 0.25, 0.6615], ["Sr", "2e", 0.605, 0.25, 0.1418], ["Sr", "2e", 0.8078, 0.25, 0.4572]], "relaxed_in": "r²SCAN", "starting_structure": "a calculated one from the Alexandria database"}, "values": {"mean_charges_e": {"Ba": 0.17, "Sr": -0.25}, "charges_of_unlike_sites_e": {"Ba1": 0.07, "Ba2": 0.19, "Ba3": 0.24}, "mean_basin_volumes_Å3": {"Ba": 60.7, "Sr": 67.2}}, "ground_state": {"method": "r²SCAN", "program": "our DFT code", "energy_above_hull_meV_per_atom": 29, "magnetic_order": "antiferromagnetic"}, "notes_on_the_results": {"notes": ["The remaining notes are on the crystal's structure and ground state.", "Another structure of this formula, one from Alexandria in space group R-3m, lies 21 meV per atom below the crystal.", "DFT often gives a metal weak moments that the real one lacks, so this one's may not be real."]}, "run_times": {"this_property": ["Our DFT code, r²SCAN single point with Bader charges (20 atoms, 72 k-points, spin-polarised): 16 min on 16 vCPUs (Intel Xeon)."]}}